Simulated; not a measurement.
{"formula": "(O2)RhF5", "space_group": "Immm", "property": "a calculation that gave no result", "of": {"calculation": "the spins' linear response", "settings": {"transition": "Curie", "functional": "r2SCAN"}}, "method": {"name": "the spins' linear response, for the crystal as relaxed in r²SCAN+rVV10", "program": "dft"}, "notes": ["The remaining notes are on the crystal's structure and ground state.", "r²SCAN+rVV10 can give a metal moments that are too large, or that the real one lacks, and can choose the wrong order."], "caution": "The crystal's structure or ground state is in some doubt; see the notes after the results.", "structure": {"cell": {"a": 3.932, "b": 7.295, "c": 8.184}, "sites": [["Rh", "2a", 0, 0, 0], ["O", "4f", 0.3501, 0.5, 0], ["F", "2b", 0, 0.5, 0.5], ["F", "8l", 0, 0.1796, 0.1591]], "relaxed_in": "r²SCAN+rVV10", "starting_structure": "a calculated one from the Alexandria database"}, "ground_state": {"method": "r²SCAN+rVV10", "program": "dft", "energy_above_hull_meV_per_atom": 72, "magnetic_order": "ferromagnetic", "kind_of_order_is_decided_in_this_method": false}, "notes_on_the_results": {"notes": ["The calculation in r²SCAN gave no ordering temperature. The response couldn't be completed, as happens where a moment dies on the finer mesh or the state is unstable, so there are no values.", "The remaining notes are on the crystal's structure and ground state.", "The magnetic order is undecided, since the lowest states are too close to rank with confidence.", "The crystal's O₂ or O₃ groups have unpaired electrons, which r²SCAN+rVV10 spreads into a band. The superoxides of K, Rb and Cs are really insulators (Kováčik et al., 2012, arXiv:1206.1423), and this crystal may well be one too.", "The ground state leaves out spin–orbit coupling, which is strong on Rh, and can change or remove the moments, and with them the order and any gap."]}, "run_times": {"this_calculation": ["r²SCAN single point (8 atoms, 144 k-points, spin-polarised, light settings): 13 s on 4 vCPUs (AMD EPYC).", "r²SCAN single point with exchange couplings, stopped by an error (8 atoms, 1,029 k-points, spin-polarised): 3.1 min on 16 vCPUs (AMD EPYC).", "Together these used 50 vCPU-minutes."]}}